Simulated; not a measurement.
{"formula": "K8NbPbAs5", "space_group": "C2/c", "property": "orbital make-up of the electronic states", "method": {"name": "r²SCAN+rVV10, with Löwdin's projections of the states", "program": "our DFT code", "known_error": "In our tests on 61 crystals, our DFT code and VASP agreed within 0.05 eV on a centre and 1 point on a share nine times in ten, but another choice of orbitals often changes a share by 10 to 60% of itself, and typically moves a centre by 0.1 eV, or by 0.3 for an early metal's d and 0.7 for a metal's p."}, "notes": ["Our DFT code projects the states on free atoms' orbitals, made orthogonal by Löwdin's method, and our own script averages over energy, so counts and shares are approximate.", "A shell's centre is the mean energy of the middle 80% of its filled states, over all its element's atoms, and its marks are the means around their 10% and 90% points. Its count includes its share of the bonds, so a formally empty shell has one too.", "Energies are from the valence-band top, and states are counted down to −17 eV. A shell may have gaps between its marks, so its centre is a mean and needn't be a level. Weight in a distant band can pull a mark far out, and the centre too.", "The shares of the highest filled and the lowest empty state are means over any states that are degenerate with them. Those within 0.3 eV can differ, since a flatter band nearby can outweigh that state.", "The rest of the states lies in shells that aren't named, such as most elements' outer s, or in no orbital, as between the atoms. Most metals' empty p shells aren't projected on, so their neighbours' counts and shares take in part of that weight.", "These states are calculated without spin–orbit coupling, which would split Pb 6p."], "caution": "The crystal's structure or ground state is in some doubt; see the notes after the results.", "values": {"filled_shells": {"K 3p": {"electrons_per_atom": 6.0, "centre_eV": -14.53, "lower_mark_eV": -15.0, "upper_mark_eV": -14.2}, "Nb 4d": {"electrons_per_atom": 4.1, "centre_eV": null, "lower_mark_eV": null, "upper_mark_eV": -1.1}, "Pb 6s": {"electrons_per_atom": 1.7, "centre_eV": -7.99, "lower_mark_eV": -10.6, "upper_mark_eV": -4.5}, "Pb 6p": {"electrons_per_atom": 2.5, "centre_eV": null, "lower_mark_eV": null, "upper_mark_eV": -0.6}, "As 4s": {"electrons_per_atom": 1.7, "centre_eV": -9.42, "lower_mark_eV": -10.4, "upper_mark_eV": -7.7}, "As 4p": {"electrons_per_atom": 4.3, "centre_eV": -1.21, "lower_mark_eV": -2.4, "upper_mark_eV": -0.2}}, "shares_within_0.3_eV_of_the_valence_band_top_percent": {"As 4p": 86, "Pb 6p": 2, "Nb 4d": 2, "Pb 6s": 1, "the rest": 8}, "shares_within_0.3_eV_of_the_conduction_band_bottom_percent": {"Nb 4d": 39, "As 4p": 20, "Pb 6p": 7, "As 4s": 3, "Pb 6s": 2, "the rest": 28}, "shares_of_the_highest_filled_state_percent": {"As 4p": 89, "Nb 4d": 2, "Pb 6s": 1, "Pb 6p": 1, "the rest": 7}, "shares_of_the_lowest_empty_state_percent": {"As 4p": 21, "Nb 4d": 18, "Pb 6p": 10, "As 4s": 7, "Pb 6s": 5, "the rest": 39}}, "structure": {"cell": {"a": 31.476, "b": 9.311, "c": 13.365, "beta": 95.51}, "sites": [["K", "8f", 0.0192, 0.118, 0.3914], ["K", "8f", 0.0397, 0.4742, 0.1212], ["K", "8f", 0.0643, 0.171, 0.71], ["K", "8f", 0.1147, 0.4625, 0.8994], ["K", "8f", 0.1508, 0.1701, 0.4609], ["K", "8f", 0.1767, 0.0432, 0.7199], ["K", "8f", 0.224, 0.344, 0.8331], ["K", "8f", 0.2346, 0.4605, 0.5541], ["Nb", "8f", 0.157, 0.3383, 0.1825], ["Pb", "8f", 0.0899, 0.1116, 0.0353], ["As", "8f", 0.0285, 0.2592, 0.9217], ["As", "8f", 0.0934, 0.2053, 0.2391], ["As", "8f", 0.1416, 0.404, 0.6502], ["As", "8f", 0.1763, 0.2031, 0.0269], ["As", "8f", 0.2162, 0.3135, 0.3156]], "relaxed_in": "r²SCAN+rVV10", "starting_structure": "a measured one from the Crystallography Open Database"}, "ground_state": {"method": "r²SCAN+rVV10", "program": "our DFT code", "energy_above_hull_meV_per_atom": 0, "magnetic_order": "none"}, "notes_on_the_results": {"notes": ["Part of Nb 4d lies far down, among the s bands, which pull its lower mark down to −5.6 eV, and can pull its centre too, which comes out at −1.83 eV, so neither is given as a value.", "Part of Pb 6p lies far down, among the s bands, which pull its lower mark down to −8.4 eV, and can pull its centre too, which comes out at −2.31 eV, so neither is given as a value.", "The highest energy at which K 3p holds most of the states is −14.08 eV, and the next band begins 3.40 eV above that.", "The remaining notes are on the crystal's structure and ground state.", "Spin–orbit coupling narrows the gap in r²SCAN+rVV10 little, if at all. In our tests on such compounds of Pb, Bi or Po, that gap was typically 20 to 30% narrower than HSE06's, which may itself be too wide."]}, "run_times": {"this_property": ["Our DFT code, r²SCAN+rVV10 single point with density of states (60 atoms, 3×3×3 k-mesh, 245-point k-mesh for the density of states): 20 min on 16 vCPUs (Intel Xeon)."]}}